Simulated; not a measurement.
{"formula": "C18H12N6NiS4", "space_group": "P-1", "property": "relaxed structure and formation energy", "method": {"name": "r²SCAN+rVV10", "program": "dft", "known_error": "On molecular and organic crystals with hydrogen in our tests, none with a Hubbard U, it put 14 formation energies 0.1 eV per atom below their measured enthalpies, and made volumes 5% too small, on average. Its competing phases and elements may have used any of our builds. Put on one zero, their energies agreed within 0.13 meV per atom in nine of ten, but about one magnetic run in fifty ended in another state."}, "notes": ["DFT took every step of the relaxation. No distortion of lower symmetry was looked for, except any that an order of spins or orbitals brings, so the crystal may be unstable against one.", "The hull is built from a list of measured and predicted phases of these elements, in the same method. Most of those were relaxed by a learned potential and then loosely by DFT, which in a few left the potential's cell as it was.", "In our tests the cohesive energies of 22 transition metals missed by 0.4 eV per atom on average, and a compound carries its elements' errors in proportion.", "The formation energy leaves out zero-point energy, which matters with so much hydrogen, and in our tests those of compounds rich in N–H bonds lay 0.06 to 0.19 eV per atom below their measured enthalpies.", "The cohesive energy is relative to free atoms, and not to free molecules.", "An organic compound can lie far above the hull and still keep, since its bonds change only over high barriers.", "The groups are judged by their atoms' distances, and leave out bonds to metals.", "A label such as C1 counts that element's sites, in the structure's order.", "The formation energy is relative to ferromagnetic fcc Ni, graphite, N₂ molecules, H₂ molecules and orthorhombic S₈.", "Our list of phases has no other structure of this formula, so none was compared."], "caution": "Some of these results are doubtful; see the notes after them.", "structure": {"cell": {"a": 7.321, "b": 8.87, "c": 9.236, "alpha": 115.4, "beta": 94.58, "gamma": 108.25}, "sites": [["Ni", "1a", 0, 0, 0], ["C", "2i", 0.1475, 0.4809, 0.2717], ["C", "2i", 0.1877, 0.7797, 0.4571], ["C", "2i", 0.2178, 0.4582, 0.4008], ["C", "2i", 0.2594, 0.763, 0.5897], ["C", "2i", 0.2611, 0.191, 0.8368], ["C", "2i", 0.2746, 0.6007, 0.561], ["C", "2i", 0.3173, 0.2546, 0.725], ["C", "2i", 0.3978, 0.2066, 0.9592], ["C", "2i", 0.398, 0.6958, 0.0113], ["N", "2i", 0.1343, 0.6391, 0.3037], ["N", "2i", 0.2304, 0.6106, 0.985], ["N", "2i", 0.3568, 0.299, 0.6262], ["H", "2i", 0.0824, 0.6525, 0.2055], ["H", "2i", 0.0993, 0.3777, 0.1429], ["H", "2i", 0.1702, 0.8999, 0.4663], ["H", "2i", 0.2289, 0.3312, 0.376], ["H", "2i", 0.3022, 0.875, 0.7138], ["H", "2i", 0.3314, 0.5841, 0.6627], ["S", "2i", 0.0098, 0.0779, 0.8088], ["S", "2i", 0.3191, 0.1047, 0.0785]], "relaxed_in": "r²SCAN+rVV10", "before_relaxation": {"source": "a measured one from the Crystallography Open Database", "space_group": "P-1", "cell": {"a": 7.431, "b": 8.907, "c": 9.244, "alpha": 115.17, "beta": 94.73, "gamma": 108.53}, "sites": [["Ni", "1a", 0, 0, 0], ["C", "2i", 0.1436, 0.4812, 0.2707], ["C", "2i", 0.1834, 0.7781, 0.4568], ["C", "2i", 0.2171, 0.4591, 0.3989], ["C", "2i", 0.2582, 0.7617, 0.5887], ["C", "2i", 0.2616, 0.1907, 0.8383], ["C", "2i", 0.2757, 0.6007, 0.5588], ["C", "2i", 0.3209, 0.2575, 0.7278], ["C", "2i", 0.3947, 0.2037, 0.9592], ["C", "2i", 0.4011, 0.699, 0.0119], ["N", "2i", 0.1286, 0.6384, 0.303], ["N", "2i", 0.2359, 0.6144, 0.9864], ["N", "2i", 0.3623, 0.3041, 0.6312], ["H", "2i", 0.0822, 0.6509, 0.2182], ["H", "2i", 0.0976, 0.3922, 0.162], ["H", "2i", 0.1645, 0.8822, 0.4636], ["H", "2i", 0.2267, 0.3479, 0.3758], ["H", "2i", 0.3025, 0.8657, 0.6995], ["H", "2i", 0.3323, 0.5898, 0.6467], ["S", "2i", 0.012, 0.081, 0.8089], ["S", "2i", 0.3176, 0.1032, 0.0796]]}}, "values": {"formation_energy_eV_per_atom": 0.093, "energy_above_hull_meV_per_atom": 286, "cohesive_energy_eV_per_atom": 5.1, "band_gap_eV": 1.19, "gap_is_direct": false, "least_direct_gap_eV": 1.22, "density_g_per_cm3": 1.66, "volume_Å3_per_atom": 12.15, "magnetic_order": "none", "covalent_groups_of_non_metals_per_formula_unit": {"C5H6N": 2, "C4N2S2": 2}, "dimensions_of_bonding": 0, "is_polar": false, "nearest_neighbours_Å": {"N–H": 1.02, "C–H": 1.08, "C–N": 1.16, "C–C": 1.38, "C–S": 1.73, "Ni–S": 2.15}, "neighbours": {"Ni": "4 S at 2.15 Å [NiS₄ square]", "C1 and C2": "1 H at 1.08 Å, 1 N at 1.34 Å and 1 C at 1.38 Å (N–C–C 119°)", "C3, C4 and C6": "1 H at 1.08 Å and 2 C at 1.38 to 1.39 Å (C–C–C 119 to 120°)", "C5 and C8": "2 C at 1.38 to 1.41 Å (121 to 122° apart) and 1 S at 1.73 Å", "C7 and C9": "1 N at 1.16 Å and 1 C at 1.41 Å (N–C–C 177 to 178°)", "N1": "1 H at 1.02 Å and 2 C at 1.34 Å (C–N–C 123°)", "N2 and N3": "1 C at 1.16 Å", "H1": "1 N at 1.02 Å, facing 1 N at 2.33 Å (N–H···N 123°)", "H2, H3, H4, H5 and H6": "1 C at 1.08 Å", "S1 and S2": "1 C at 1.73 Å and 1 Ni at 2.15 Å (C–S–Ni 104°)"}, "lowest_mixture_of_other_formulas": [{"formula": "C", "share_of_atoms": 0.39}, {"formula": "C3H6N6", "space_group": "P2_1/c", "share_of_atoms": 0.244, "formation_energy_eV_per_atom": -0.23}, {"formula": "(NH4)2S", "space_group": "Fm-3m", "share_of_atoms": 0.201, "formation_energy_eV_per_atom": -0.377, "structure_is_from": "OQMD"}, {"formula": "(NH4)2S5", "space_group": "P2_1/c", "share_of_atoms": 0.091, "formation_energy_eV_per_atom": -0.3, "structure_is_from": "the Materials Project"}, {"formula": "NiS2", "space_group": "Pa-3", "share_of_atoms": 0.073, "formation_energy_eV_per_atom": -0.46, "structure_is_from": "the Materials Project"}], "energy_above_that_mixture_meV_per_atom": 286}, "measured": ["Measured at 15 K: a = 7.431 Å, b = 8.907 Å, c = 9.244 Å, α = 115.17°, β = 94.73° and γ = 108.53° (Chuang et al., Acta Crystallographica B, 2017; COD 2108137). The relaxed volume is 1.9% smaller. In the measured cell, the relaxed fractional coordinates put every atom but H within 0.06 Å of its measured place, and every H within 0.18 Å. A measured place of H is often rough, above all where it was found with X-rays, which hardly see H and put it too near the atom that it is bonded to.", "Measured: volume 12.44 Å³/atom (100 K, diffraction).", "Measured: volume 12.39 Å³/atom (15 K, diffraction)."], "notes_on_the_results": {"notes": ["The strongest bonds, judged by their lengths, form separate NiC₈N₄S₄ and C₅H₆N groups, and the shortest contact between those is N–H at 2.33 Å. Between atoms other than H it is N–N at 3.00 Å.", "Started from a learned potential's guess instead, DFT ends with 40 of the 41 atoms over 0.15 Å from the places that are given, by up to 2.94 Å for H, in a cell that is strained by up to 42%. That is 123 meV higher for all 41 atoms together, though on another k-mesh.", "No moments survive from a start with parallel spins.", "Other spin states of Ni were relaxed from the one that is given, of a net 0 μB per Ni, with any net moment held. They kept its symmetry, so another distortion could lower them. The state of 2 μB lies 600 meV per Ni higher, and has no gap, so it may well need such a distortion.", "The band gap is indirect, from the zone-boundary point k = (0.5, 0, −0.5) to the zone-boundary point k = (0, 0.5, −0.5). The least direct gap lies at the zone-boundary point k = (0, 0.5, −0.5). Here k is in the reciprocal axes of the conventional cell.", "In our tests on crystals of molecules, so narrow a gap in r²SCAN+rVV10 was typically 40 to 50% narrower than HSE06's."]}, "run_times": {"relaxation_and_ground_state": ["The learned potential PET-OMat, first guess at the structure, which DFT may not use (41 atoms): 34 s on 4 vCPUs (AMD EPYC).", "r²SCAN+rVV10 single point, 6 runs (41 atoms): from 7 s (32 k-points, light settings) to 27 s (96 k-points) on 16 vCPUs, summing to 92 s.", "r²SCAN+rVV10 relaxation, 10 runs (41 atoms): from 13 s (48 k-points, 2 steps) to 69 s (36 k-points, 23 steps) on 16 vCPUs (AMD EPYC), summing to 4.9 min.", "r²SCAN+rVV10 single point with band energies, 3 runs (41 atoms, 24 k-points): from 12 s (bands at 60 k-points) to 29 s (bands at 107 k-points) on 16 vCPUs (AMD EPYC), summing to 56 s.", "Together these used 2.0 vCPU-hours."]}}